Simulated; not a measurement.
{"formula": "Y2Ta4Al3N3", "space_group": "C2/c", "property": "plasma frequency and Fermi velocity", "method": {"name": "r²SCAN", "program": "The DFT code and BoltzTraP2 26.3.1", "known_error": "In our tests on 28 metals, its plasma frequencies missed the measured ones by 13% in the median and were mostly too high, most of all in the magnets Fe and FeSn, at 1.7 and 2.6 times the measured."}, "notes": ["BoltzTraP2 interpolated the bands from 3472 irreducible k-points. The sums over the Fermi surface are at 300 K, without spin–orbit coupling. The plasma frequency is Drude's, unscreened. All electrons are taken to have one mean free path λ, which isn't calculated. Correlations that make electrons heavier are left out."], "values": {"plasma_frequency_eV": 2.46, "rms_fermi_velocity_1e5_m_per_s": 2.87, "resistivity_times_mean_free_path_1e-16_ohm_m2": 25.1, "lowest_plasma_frequency_eV": 2.28, "highest_plasma_frequency_eV": 2.67, "resistivity_times_mean_free_path_along_best_axis_1e-16_ohm_m2": 22.0, "resistivity_times_mean_free_path_along_worst_axis_1e-16_ohm_m2": 28.3}, "structure": {"cell": {"a": 9.583, "b": 5.533, "c": 14.285, "beta": 103.24}, "sites": [["Y", "8f", 0.041, 0.0808, 0.8845], ["Ta", "8f", 0.1105, 0.4089, 0.079], ["Ta", "8f", 0.2268, 0.4209, 0.4208], ["Al", "4e", 0, 0.4263, 0.25], ["Al", "8f", 0.2447, 0.1595, 0.251], ["N", "4c", 0.25, 0.25, 0], ["N", "8f", 0.0837, 0.2506, 0.5]], "relaxed_in": "r²SCAN", "starting_structure": "a calculated one from the Open Quantum Materials Database"}, "ground_state": {"method": "r²SCAN", "program": "dft", "energy_above_hull_meV_per_atom": 134, "magnetic_order": "none"}, "notes_on_the_results": {"notes": ["The plasma frequency is 2.67 eV at 5° from a, 2.41 along b and 2.28 at 5° from the normal to the ab plane, with a root mean square of 2.46. On their own k-mesh, these sums have 0.43 states per eV and atom at the Fermi level.", "The resistivity times λ is 22.0 × 10⁻¹⁶ Ω m² at 12° from a, 25.8 along b and 28.3 at 12° from the normal to the ab plane, with a harmonic mean of 25.1."]}, "run_times": {"this_property": ["r²SCAN single point with band energies, 11 runs (24 atoms, 144 k-points): from 14 s (bands at 61 k-points) to 2.0 min (bands at 320 k-points) on 16 vCPUs, summing to 14 min.", "BoltzTraP2, band interpolation and Boltzmann transport, 4 runs (24 atoms, 9 bands): from 2 s (61 irreducible k-points) to 6 s (1,214 irreducible k-points) on 4 vCPUs (AMD EPYC), summing to 12 s.", "BoltzTraP2, band interpolation and Boltzmann transport (24 atoms, 9 bands, 3,472 irreducible k-points): 25 s on 32 vCPUs (AMD EPYC).", "Together these used 3.9 vCPU-hours."]}}